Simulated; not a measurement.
{"formula": "CuInS2", "space_group": "I-42d", "property": "the gap and the moments in HISS, a hybrid with two range separations", "method": {"name": "a middle-range hybrid, starting from the crystal as relaxed in r²SCAN", "program": "dft", "run_in": "HISS", "in_general": "HISS has exact exchange only at middle range (Lucero et al., 2012). Spin–orbit coupling and zero-point motion are left out. Allowing for those, in our tests it usually beat HSE06 in main-group semiconductors above 1.5 eV (tetrahedral ones mostly within 0.3), copper and silver halides, and wide-gap ionic crystals, though there it stays too narrow. Narrower gaps were too wide, and transition-metal oxides' by up to 3 eV. The DFT code gives the levels and the moments, and our own scripts find the band edges among them.", "caveats": ["The authors of HISS fitted its three parameters partly to the band gaps of a small set of solids, and this crystal may have been among them."]}, "notes": ["The DFT code calculated the crystal as relaxed in r²SCAN, with no atom moved, in HISS, which has exact exchange only at middle range, on PBE: at most 36%, where two electrons are 0.8 Å apart, and none where they meet or are far apart."], "values": {"band_gap_by_HISS_in_eV": 1.69, "excess_of_the_least_direct_gap_over_the_band_gap_by_HISS_in_eV": 0}, "structure": {"cell": {"a": 5.521, "c": 11.132}, "sites": [["Cu", "4a", 0, 0, 0], ["In", "4b", 0, 0, 0.5], ["S", "8d", 0.2217, 0.25, 0.125]], "relaxed_in": "r²SCAN", "starting_structure": "a measured one from the Crystallography Open Database"}, "notes_on_the_results": {"notes": ["Band gap (HISS): 1.69 eV, direct, at Γ. r²SCAN's own gap is 0.36 eV, and direct."]}, "run_times": {"this_calculation": ["HISS single point with band energies (8 atoms, 5×5×5 k-mesh, bands at 2 k-points): 53 s on 16 vCPUs (AMD EPYC)."]}}